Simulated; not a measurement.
{"formula": "SrGeO3", "space_group": "Pm-3m", "property": "surface energy and band edges", "of": {"face": "(1 0 0)", "terminations": ["GeO2, with SrO at 1.90 Å beneath it as cut", "SrO, with GeO2 at 1.90 Å beneath it as cut"]}, "method": {"name": "r²SCAN on a slab, with HSE06 for the band edges that are marked so", "program": "dft", "known_error": "In our tests on ten faces, ionisation energies were on average 0.4 eV off in HSE06 and 0.8 in r²SCAN, and up to 1.1 and 1.7 too low (MgO), and seven faces' affinities 0.3 and 0.4 eV off on average, and up to 0.9 and 1.2; the surface energy is untested."}, "notes": ["The band edges given are the crystal's own.", "Broken Ge–O bonds may be left dangling, and a face that rebonds can have a far lower energy and other band edges.", "The surface stress is rough: in our test on one face of a metal, it went from 0.8 to 1.9 N/m with the mesh and the thickness.", "The cut breaks 27.7 Sr–O (2.69 Å) and 6.9 Ge–O (1.90 Å) bonds per nm², for the two new faces together.", "The slab's two sides differ, so its energy and stress are their means, and any pair of numbers is in the order of the terminations.", "The slab is bare and stoichiometric. A learned potential (PET-OMat) chose its cut and starting positions, from which r²SCAN relaxed it, with its middle held. A reconstruction may have been missed.", "The remaining notes are on the crystal's structure and ground state.", "The measured crystal that matches it was made under high pressure, and may be only metastable at normal pressure.", "A real form can lie above another if it is made at high pressure or temperature. DFT can also misrank two forms, as r²SCAN puts rutile above anatase, and hcp Co above bcc."], "caution": "Some of these results are doubtful; see the notes after them.", "structure": {"cell": {"a": 3.803}, "sites": [["Sr", "1a", 0, 0, 0], ["Ge", "1b", 0.5, 0.5, 0.5], ["O", "3c", 0, 0.5, 0.5]], "relaxed_in": "r²SCAN", "starting_structure": "a measured one from the Crystallography Open Database", "slab": {"atoms": 30, "thickness_A": 22.8, "surface_cell": {"a": 3.8, "b": 3.8, "gamma": 90.0}}}, "values": {"mean_surface_energy_J_per_m2": 1.28, "ionisation_energy_eV": [6.66, 3.52], "electron_affinity_eV": [5.71, 2.57], "ionisation_energy_hse06_eV": [7.39, 4.29], "electron_affinity_hse06_eV": [5.38, 2.27], "work_function_eV": [6.05, 2.91], "mean_tensile_surface_stress_averaged_over_directions_N_per_m": 2.7, "outer_atoms_move_out_from_slab_middle_A": [{"Ge": -0.07, "O": 0.01}, {"Sr": -0.14, "O": 0.0}]}, "ground_state": {"method": "r²SCAN", "program": "dft", "energy_above_hull_meV_per_atom": 84, "magnetic_order": "none"}, "notes_on_the_results": {"notes": ["The slab has no gap, because its faces have states of their own or charge passes between them. Moments or a larger reconstruction could open a gap and lower the energy.", "HSE06 was run on a mesh that is coarse for a slab with no gap, so its band edges are less sure.", "Another cut of this face gives 1.44 J/m².", "The remaining notes are on the crystal's structure and ground state.", "The crystal lies 84 meV per atom above another structure of this formula, a measured one (COD 1530475) in space group P-1.", "At its size, the gap in r²SCAN is typically 20 to 40% too narrow, by our tests, and can be under half the real one."]}, "run_times": {"this_property": ["The learned potential PET-OMat, first guess at the structure, which DFT may not use (5 atoms): 12 s on 4 vCPUs (AMD EPYC).", "The learned potential PET-OMat, screening and relaxations of candidate slabs, 3 runs (at most 128 atoms): from 52 s (1 face) to 4.0 min (7 faces) on 16 vCPUs, summing to 6.2 min.", "r²SCAN relaxation in a fixed cell, 9 runs (cell with vacuum): from 10 s (20 atoms, 36 k-points, 5 steps) to 1.7 min (80 atoms, 15 k-points, 9 steps) on 16 vCPUs (AMD EPYC), summing to 6.7 min.", "r²SCAN single point, 10 runs: from 7 s (5 atoms, 576 k-points) to 70 s (35 atoms, 30 k-points, cell with vacuum) on 4 vCPUs, summing to 4.4 min.", "r²SCAN single point, 9 runs (cell with vacuum): from 12 s (20 atoms, 225 k-points) to 77 s (80 atoms, 24 k-points) on 16 vCPUs (AMD EPYC), summing to 6.0 min.", "r²SCAN single point with band energies, 4 runs (cell with vacuum): from 31 s (30 atoms, 225 k-points, bands at 23 k-points) to 3.0 min (80 atoms, 24 k-points, bands at 22 k-points) on 16 vCPUs (AMD EPYC), summing to 7.4 min.", "r²SCAN single point with band energies, 2 runs (5 atoms, bands at 1 k-point): 5 s (256 k-points) and 5 s (500 k-points) on 4 vCPUs (AMD EPYC).", "HSE06 single point (5 atoms, 256 k-points): 5 s on 16 vCPUs (AMD EPYC).", "HSE06 single point, 4 runs (cell with vacuum): from 81 s (20 atoms, 36 k-points) to 27 min (60 atoms, 9 k-points) on 16 vCPUs (AMD EPYC), summing to 40 min.", "Together these used 18 vCPU-hours.", "These runs were for 4 cuts of its faces together."]}}